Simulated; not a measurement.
{"formula": "Cs2LiScSb2", "space_group": "Ibam", "property": "relaxed structure and formation energy", "method": {"name": "r²SCAN+rVV10", "program": "dft"}, "notes": ["A learned potential took the relaxation's first steps, and DFT finished it. No distortion of lower symmetry was looked for, except any that an order of spins or orbitals brings, so the crystal may be unstable against one.", "The values with spin–orbit coupling rest on a further run, with no atom moved. All the others leave it out.", "The hull is built from a list of measured and predicted phases of these elements, in the same method. Most of those were relaxed by a learned potential and then loosely by DFT, which in a few left the potential's cell as it was.", "In our tests the cohesive energies of 22 transition metals missed by 0.4 eV per atom on average, and a compound carries its elements' errors in proportion.", "The formation energy is relative to bcc Cs, bcc Li, hcp Sc (ferromagnetic in r²SCAN+rVV10, unlike the real metal; the moments lower that metal by about 40 meV per Sc atom) and rhombohedral Sb.", "Our list of phases has no other structure of this formula, so none was compared.", "Without spin–orbit coupling, a narrow gap in r²SCAN+rVV10 of a compound of Sb, Te, Hg or Tl can be too wide as well as too narrow."], "values": {"formation_energy_eV_per_atom": -0.872, "energy_above_hull_meV_per_atom": 0, "cohesive_energy_eV_per_atom": 3.04, "band_gap_eV": 1.2, "gap_is_direct": false, "least_direct_gap_eV": 1.24, "density_g_per_cm3": 4.26, "volume_Å3_per_atom": 36.48, "magnetic_order": "none", "formation_energy_with_spin_orbit_eV_per_atom": -0.873, "band_gap_with_spin_orbit_eV": 1.18, "least_direct_gap_with_spin_orbit_eV": 1.22, "dimensions_of_bonding": 3, "is_polar": false, "nearest_neighbours_Å": {"Sc–Sb": 2.87, "Li–Sb": 2.99, "Cs–Sb": 3.82}, "neighbours": {"Cs": "5 Sb at 3.82 to 4.02 Å, 2 Li at 3.89 Å, 2 Sc at 4.06 Å and 6 Cs (2 at 4.32, 2 at 4.34 and 2 at 4.79 Å) [1 more Sb at 4.54 Å]", "Li": "4 Sb at 2.99 Å, 2 Sc at 3.57 Å, 2 Li at 3.58 Å and 4 Cs at 3.89 Å", "Sc": "4 Sb at 2.87 Å, 2 Li at 3.57 Å, 2 Sc at 3.58 Å and 4 Cs at 4.06 Å", "Sb": "2 Sc at 2.87 Å, 2 Li at 2.99 Å and 5 Cs at 3.82 to 4.02 Å [1 more Cs at 4.54 Å]"}, "lowest_mixture_of_other_formulas": [{"formula": "Cs3ScSb2", "space_group": "Ibam", "share_of_atoms": 0.5, "formation_energy_eV_per_atom": -0.788, "structure_is_by_analogy": true}, {"formula": "CsLi2Sb", "space_group": "Pmmn", "share_of_atoms": 0.333, "formation_energy_eV_per_atom": -0.703, "structure_is_from": "OQMD"}, {"formula": "ScSb", "space_group": "Fm-3m", "share_of_atoms": 0.167, "formation_energy_eV_per_atom": -1.13, "structure_is_from": "the Materials Project"}], "energy_above_that_mixture_meV_per_atom": -55}, "structure": {"cell": {"a": 7.145, "b": 17.103, "c": 7.164}, "sites": [["Cs", "8j", 0.2228, 0.1791, 0], ["Li", "4a", 0, 0, 0.25], ["Sc", "4b", 0.5, 0, 0.25], ["Sb", "8j", 0.2362, 0.414, 0]], "relaxed_in": "r²SCAN+rVV10", "before_relaxation": {"source": "a guess, made by putting other elements into another crystal's structure, and relaxing or resizing it with learned potentials", "space_group": "Ibam", "cell": {"a": 7.2, "b": 17.238, "c": 7.214}, "sites": [["Cs", "8j", 0.2253, 0.177, 0], ["Li", "4a", 0, 0, 0.25], ["Sc", "4b", 0.5, 0, 0.25], ["Sb", "8j", 0.2357, 0.4143, 0]]}}, "notes_on_the_results": {"notes": ["The relaxed crystal is itself among the listed phases, one built by analogy with a form of Cs₂LiInSb₂.", "No moments survive from a start with parallel spins.", "The band gap is indirect, from a point near k = (0.5, 0, 0) to Γ. The least direct gap lies at a point near k = (0.5, 0, 0). Here k is in the reciprocal axes of the conventional cell."], "on_the_method": {"known_error": "On compounds with a large volume per atom in our tests, it missed measured formation enthalpies by 0.06 eV per atom and volumes by 1.7% on average. Its competing phases and elements may have used any of our builds. Put on one zero, their energies agreed within 0.13 meV per atom in nine of ten, but about one magnetic run in fifty ended in another state."}}, "run_times": {"relaxation_and_ground_state": ["The learned potential PET-MAD, first guess at the structure, which DFT may not use (12 atoms): 12 s on 4 vCPUs (Intel Xeon).", "r²SCAN+rVV10 single point, 2 runs (12 atoms): 4 s (16 k-points) and 18 s (24 k-points, spin-polarised) on 4 vCPUs.", "r²SCAN+rVV10 relaxation (12 atoms, 24 k-points, 6 steps): 24 s on 4 vCPUs (Intel Xeon).", "r²SCAN+rVV10 relaxation (12 atoms, 120 k-points, 2 steps): 9 s on 16 vCPUs (Intel Xeon).", "r²SCAN+rVV10 single point with band energies (12 atoms, 24 k-points, bands at 45 k-points): 7 s on 16 vCPUs (AMD EPYC).", "r²SCAN+rVV10 single point with band energies, 2 runs (12 atoms, 24 k-points): 8 s (bands at 13 k-points) and 24 s (bands at 20 k-points) on 4 vCPUs.", "r²SCAN+rVV10+SOC single point with band energies (12 atoms, 16 k-points, bands at 10 k-points): 11 s on 16 vCPUs (AMD EPYC).", "Together these used 13 vCPU-minutes."]}}